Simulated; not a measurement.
{"formula": "C9H6Br3F6N3O4S2", "space_group": "P-1", "property": "Bader charges", "method": {"name": "r²SCAN+rVV10, with Bader's analysis of an all-electron density by linearised augmented plane waves (LAPW), on the structure that was relaxed by PAW", "program": "dft", "known_error": "We give no figure for the error by LAPW, which is used since the crystal has a C–C bond under 1.3 Å. How the electrons of a short C–C bond, triple or double, are divided between its two carbons is sensitive to the method and the basis, so those carbons' own charges are less sure than an element's mean."}, "notes": ["Sites are numbered by element in the order of the structure's list, and are given only where an element's atoms differ by 0.05 e or more.", "A Bader charge is not an oxidation state: in a salt it's usually smaller, and in an alloy it also counts how the atoms share the space.", "Our own script averages the atoms' charges, and gives any maximum of the density on a bond between two like atoms of a non-metal or metalloid to those atoms.", "The remaining notes are on the crystal's structure and ground state.", "In a crystal of molecules, the gap in r²SCAN+rVV10 was typically 35 to 45% narrower than by G₀W₀ in our tests."], "structure": {"cell": {"a": 7.445, "b": 8.473, "c": 15.821, "alpha": 75.03, "beta": 88.41, "gamma": 66.32}, "sites": [["C", "2i", 0.0029, 0.1753, 0.1115], ["C", "2i", 0.0016, 0.6743, 0.218], ["C", "2i", 0.1516, 0.6246, 0.3462], ["C", "2i", 0.2175, 0.2131, 0.6688], ["C", "2i", 0.2813, 0.0562, 0.4218], ["C", "2i", 0.2888, 0.5219, 0.1386], ["C", "2i", 0.2911, 0.5522, 0.2935], ["C", "2i", 0.3606, 0.6435, 0.0813], ["C", "2i", 0.4196, 0.7388, 0.0293], ["H", "2i", 0.1803, 0.5023, 0.1025], ["H", "2i", 0.227, 0.0894, 0.6567], ["H", "2i", 0.2269, 0.3045, 0.608], ["H", "2i", 0.3342, 0.1867, 0.7171], ["H", "2i", 0.4074, 0.3902, 0.1654], ["H", "2i", 0.4696, 0.8223, 0.9809], ["O", "2i", 0.0236, 0.9401, 0.6588], ["O", "2i", 0.0312, 0.6533, 0.6448], ["O", "2i", 0.272, 0.9023, 0.2248], ["O", "2i", 0.3702, 0.1274, 0.1266], ["N", "2i", 0.0285, 0.2983, 0.7022], ["N", "2i", 0.1784, 0.2139, 0.2479], ["N", "2i", 0.1949, 0.5843, 0.2136], ["S", "2i", 0.0739, 0.1776, 0.3352], ["S", "2i", 0.2327, 0.0866, 0.1844], ["Br", "2i", 0.194, 0.2705, 0.8667], ["Br", "2i", 0.1788, 0.625, 0.4612], ["Br", "2i", 0.4395, 0.5541, 0.6848], ["F", "2i", 0.0376, 0.6568, 0.9359], ["F", "2i", 0.0296, 0.0728, 0.0573], ["F", "2i", 0.1501, 0.825, 0.8429], ["F", "2i", 0.212, 0.0115, 0.4985], ["F", "2i", 0.3742, 0.1595, 0.4276], ["F", "2i", 0.4102, 0.908, 0.4038]], "relaxed_in": "r²SCAN+rVV10", "starting_structure": "a measured one from the Crystallography Open Database"}, "values": {"mean_charges_e": {"C": 0.68, "H": 0.11, "O": -1.38, "N": -1.41, "S": 3.31, "Br": 0.13, "F": -0.67}, "charges_of_unlike_sites_e": {"C1": 1.84, "C2": 1.06, "C3": 0.44, "C4": 0.36, "C5": 1.85, "C6": 0.44, "C7": 0.43, "C8": -0.38, "C9": 0.06, "H1": 0.1, "H2": 0.1, "H3": 0.07, "H4": 0.07, "H5": 0.11, "H6": 0.22, "N1": -1.25, "N2": -1.75, "N3": -1.24}, "mean_basin_volumes_Å3": {"C": 9.0, "H": 5.9, "O": 17.6, "N": 12.2, "S": 5.3, "Br": 34.7, "F": 15.3}}, "ground_state": {"method": "r²SCAN+rVV10", "program": "dft", "energy_above_hull_meV_per_atom": 360, "magnetic_order": "none"}, "notes_on_the_results": {"notes": ["The DFT code warned that the density is so flat near the carbons of a short C–C bond that a maximum could easily appear or vanish there, and that even a small error or strain could then change such an atom's charge by over 1 e.", "The basins leave out 2% of the cell, where the density is under 0.001 electrons per bohr³."]}, "run_times": {"this_property": ["r²SCAN+rVV10 all-electron LAPW single point with Bader charges (66 atoms, 60 k-points): 10 min on 16 vCPUs (Intel Xeon)."]}}